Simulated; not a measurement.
{"formula": "Mg2HgZnS4", "space_group": "I-42m", "property": "Seebeck coefficient against doping and temperature", "of": {"carriers": "holes"}, "method": {"name": "Boltzmann equation at a constant relaxation time, on HSE06's bands with spin–orbit coupling, as our own script fitted them to its levels and r²SCAN's", "program": "The DFT code and BoltzTraP2 26.3.1"}, "notes": ["BoltzTraP2 interpolated the bands from 154 k-points that symmetry leaves distinct, and misses further points near the edges by about 2 meV.", "Each mass is that of one parabolic band with as many holes and the same conductivity or Seebeck coefficient.", "The values without an axis are for grains of all orientations side by side.", "While one sign of carrier conducts, the coefficient depends on how the relaxation time changes with energy, and not on its length. The second set of values has scattering in proportion to the density of states, which in doped crystals missed measurements by more, nearly always falling short, and sometimes had the wrong sign.", "Doping only moves the Fermi level in the static crystal's bands, which is crude at 10²¹ per cm³. Phonon drag and polarons are left out, and whether the crystal can be so doped or so heated isn't calculated.", "The remaining notes are on the crystal's structure and ground state.", "The gap in r²SCAN is typically 20 to 30% too narrow, by our tests."], "caution": "Some of these results are doubtful; see the notes after them.", "structure": {"cell": {"a": 5.691, "c": 11.155}, "sites": [["Mg", "4d", 0, 0.5, 0.25], ["Hg", "2a", 0, 0, 0], ["Zn", "2b", 0, 0, 0.5], ["S", "8i", 0.2326, 0.2326, 0.374]], "relaxed_in": "r²SCAN", "starting_structure": "a calculated one from the Alexandria database"}, "values": {"net_doping_per_cm3": [1e+18, 1e+19, 1e+20, 1e+21], "seebeck_coefficient_microvolt_per_K": {"300 K": [603, 407, 226, 91], "600 K": [722, 524, 329, 154], "900 K": [778, 579, 382, 194]}, "seebeck_coefficient_with_scattering_by_density_of_states_microvolt_per_K": {"300 K": [480, 289, 136, 52], "600 K": [624, 427, 240, 95], "900 K": [696, 498, 304, 130]}, "seebeck_coefficient_by_axis_microvolt_per_K": {"a": {"300 K": [600, 404, 223, 91], "600 K": [720, 522, 328, 155], "900 K": [778, 580, 383, 196]}, "c": {"300 K": [612, 416, 234, 91], "600 K": [725, 526, 331, 152], "900 K": [775, 577, 380, 189]}}, "conductivity_over_relaxation_time_1e18_per_ohm_m_s": {"300 K": [0.025, 0.25, 2.4, 23], "600 K": [0.023, 0.23, 2.3, 22], "900 K": [0.022, 0.22, 2.1, 20]}, "conductivity_over_relaxation_time_by_axis_1e18_per_ohm_m_s": {"a": {"300 K": [0.027, 0.27, 2.6, 25], "600 K": [0.025, 0.25, 2.5, 24], "900 K": [0.023, 0.23, 2.3, 22]}, "c": {"300 K": [0.02, 0.2, 2.0, 21], "600 K": [0.02, 0.2, 2.0, 20], "900 K": [0.019, 0.19, 1.9, 18]}}, "fermi_level_below_the_valence_band_top_eV": {"300 K": [-0.1, -0.04, 0.03, 0.15], "600 K": [-0.28, -0.16, -0.03, 0.12], "900 K": [-0.48, -0.3, -0.12, 0.09]}, "conductivity_mass_in_electron_masses": {"300 K": [1.1, 1.1, 1.2, 1.2], "600 K": [1.2, 1.2, 1.2, 1.3], "900 K": [1.3, 1.3, 1.3, 1.4]}, "seebeck_mass_in_electron_masses": {"300 K": [2.3, 2.4, 2.6, 3.2], "600 K": [2.9, 2.9, 3.0, 3.2], "900 K": [3.0, 3.0, 3.0, 3.0]}, "highest_power_factor_over_relaxation_time_1e10_W_per_m_K2_s": {"300 K": 20, "600 K": 53, "900 K": 77}, "doping_at_that_power_factor_per_cm3": {"300 K": 9e+20, "600 K": 1e+21, "900 K": 1e+21}, "seebeck_coefficient_at_that_power_factor_microvolt_per_K": {"300 K": 98, "600 K": 154, "900 K": 194}, "with_a_coefficient_of_at_least_100_microvolt_per_K": {"highest_power_factor_over_relaxation_time_1e10_W_per_m_K2_s": {"300 K": 20}, "doping_at_that_power_factor_per_cm3": {"300 K": 8e+20}, "seebeck_coefficient_at_that_power_factor_microvolt_per_K": {"300 K": 100}}, "gap_of_these_bands_eV": 2.77}, "ground_state": {"method": "r²SCAN", "program": "dft", "energy_above_hull_meV_per_atom": 29, "magnetic_order": "none"}, "notes_on_the_results": {"notes": ["The bands are r²SCAN's, corrected by a fit to HSE06's own levels at 51 k-points. Near the edges the fit misses a point that is left out of it by about 3 meV, on average.", "The bands have a gap of 2.77 eV, against a gap of 2.17 eV in r²SCAN with spin–orbit coupling.", "Within 0.3 eV of their top, the valence bands have maxima at Γ (one valley), at Γ (one valley, 0.03 eV lower) and at Γ (one valley, 0.11 eV lower).", "The highest power factor is sought among the dopings of 10¹⁷ to 10²¹ per cm³ that give the coefficient the carriers' own sign, and leave the Fermi level within 0.5 eV of the gap. At 600 and 900 K it is still rising at one of those limits. At 300 K its coefficient is under 100 μV/K in size, so the carriers' own conduction of heat would leave a poor thermoelectric."], "on_the_method": {"known_error": "In our only tests with gaps over 1 eV in r²SCAN, on three oxides and TiCoSb, whose gaps reach 2.2 eV, it fell short of all 14 measured coefficients, typically by a third."}}, "run_times": {"this_property": ["r²SCAN+SOC single point with band energies, 3 runs (8 atoms, 75 k-points): from 15 s (bands at 27 k-points) to 22 s (bands at 84 k-points) on 16 vCPUs (AMD EPYC), summing to 55 s.", "r²SCAN+SOC single point with band energies, 3 runs (8 atoms, 75 k-points): from 18 s (bands at 4 k-points) to 21 s (bands at 6 k-points) on 4 vCPUs (AMD EPYC), summing to 60 s.", "Gaussian-process model of a hybrid's correction to the bands, 3 runs: 1 to 2 s each on 4 vCPUs (AMD EPYC), summing to 4 s.", "HSE06+SOC single point with band energies, 2 runs (8 atoms, 3×3×3 k-mesh, light settings): 2.2 min (bands at 20 k-points) and 2.9 min (bands at 25 k-points) on 16 vCPUs (AMD EPYC).", "BoltzTraP2, band interpolation and Boltzmann transport (8 atoms, 14 bands, 154 irreducible k-points): 9 s on 4 vCPUs (AMD EPYC).", "BoltzTraP2, band interpolation and search for valleys (8 atoms, 14 bands, 154 irreducible k-points): 6 s on 4 vCPUs (AMD EPYC).", "Together these used 1.7 vCPU-hours."]}}